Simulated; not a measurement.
{"film": "amorphous In–Ga–Zn oxide (In:Ga:Zn = 3:2:1)", "defect": "one added H", "method": "Plane-wave PAW DFT in VASP 6.6.1, with the potentials In_d, Ga_d_GW, Zn, O and H, at 450 eV, in a periodic amorphous cell of about 72 metal atoms, made self-consistent at the one k-point (¼, ¼, ¼). Each run begins with a rough one in PBEsol, which in a charged cell gives a BRMIX warning, as it starts from neutral atoms. Every run is a single point at a structure that r²SCAN relaxed in our DFT code, in a cell that a learned potential had quenched. A defect's structure is a minimum from a search about one site. It needn't be the lowest there, nor its charge the stable one. The cell has one defect for about 100 O, and a uniform background cancels any charge. Its O are matched to the perfect film's by the least movement, which also names any vacant site, and a distance from the defect is from the nearest of that site and its H. r²SCAN and LAK are meta-GGAs, and HSE06 is a screened hybrid. A quadrupole coupling, as NMR sees it, is C_Q = eQV_zz/h, where V_zz is the largest principal value in size of the electric field gradient at the nucleus, with the atoms at rest and no spin. η is that tensor's asymmetry, from 0 to 1, and near 1 the sign of C_Q means little. Q is 2.85783 for ²H, −25.58 for ¹⁷O, 772 for ¹¹⁵In, 107 for ⁷¹Ga and 122 for ⁶⁷Zn, in mb (Pyykkö, Mol. Phys. 116, 1328, 2018), the last good to 8%. The cores are frozen, so their polarisation is left out. The atoms described are any H, any hydroxyl's O, the nearest metal to any H on metal and, where electrons are trapped, the nearby metal or pair of metals whose spheres gain most s electrons in r²SCAN. Beside an H, those must also match the metals that hold the electrons in our DFT code. If that leaves no O or no metal, the most changed one is added, which is that within 4 Å whose 1s level the defect moves most, up or down. In, Ga and Zn count as bonded to O within 2.65, 2.35 and 2.5 Å, and to H within 2.45, 2.2 and 2.25, and H to O within 1.3.", "film's_making": "The film is modelled by 8 cubic, periodic and stoichiometric cells of 174 atoms, with no surface and no hydrogen of their own. A learned potential cooled each from a melt, at 10 K/ps from 1,900 to 700 K, at no pressure. r²SCAN relaxed the cells to zero pressure, though a cube keeps a shear stress of about 1 GPa, and aged them: it put a vacancy (neutral, and +2) or a proton at each O, or a hydride beside each metal atom, relaxed, undid that and relaxed again, and kept any form that was over 0.04 eV lower with no O–O or metal–metal bond. A wider search can still find lower ones. A sputtered or ALD film isn't made so, and its structure may differ.", "known_errors": "Against PySCF's r²SCAN with all electrons in 11 small molecules, the gradients at In, Ga and Zn were on average 10 to 12% too small with the usual potentials, and 2 to 4% with semicore ones, which free the next s and p shells. With either they were about 4% too small at O, and 3% too large at H. In four cells of amorphous InGaZnO₄, semicore potentials raised In's by 10%, Ga's by 9% and Zn's by 4%. No value here is corrected for that. In five defects' cells with the usual potentials, a cutoff of 600 eV or four k-points moved an element's in r²SCAN by under 1% on average. No larger cell was tried, and no second code has repeated a film.", "lab_check": "Against seven measured couplings of Zn, Ga and O in crystalline oxides and hydroxides, r²SCAN's median miss was 20%, which misses our bar of 15%, LAK's 20% and HSE06's 18%. r²SCAN's were 20 to 26% too small at three Ga, 43% at the one Zn, and up to 17% too large at three O. With semicore potentials, which we tried afterwards, its median miss was 18%. We found none at In or H, or in a film.", "series": "Quadrupole couplings: added H atoms in amorphous In–Ga–Zn oxide (In:Ga:Zn = 3:2:1)", "cell": {"name": "cell 4, site 78", "atoms_with_no_defect": "In36 Ga24 Zn12 O102", "side_Å": 13.03, "film's_density_g/cm³": 6.15}, "charge": "+1", "hydrogen_is": "a hydroxyl", "atoms_within_4_Å_of_the_defect_or_described_below,_by_their_numbers_in_this_cell,_xyz_in_Å": "H 174: 0.00 0.00 0.00; O 98: 0.33 -0.58 0.72; O 96: -0.16 1.52 -1.05; Zn 64: -0.86 0.06 2.23; In 27: 2.47 0.05 0.73; Zn 71: -0.76 0.46 -2.61; O 126: -0.52 1.90 2.17; O 79: 2.77 -0.79 -1.27; Ga 41: -1.82 2.40 -0.94; O 81: 0.80 -0.88 -2.96; O 143: -2.96 1.49 0.16; O 119: -2.39 -0.56 -2.29; O 78: 1.95 0.68 2.71; Ga 51: 1.19 2.56 1.94; O 117: -2.91 -1.82 0.20; O 149: 2.61 2.17 0.56; O 97: 1.04 -3.24 -0.75; Ga 42: 1.75 -2.24 -2.06; In 33: 1.43 3.01 -1.14; Ga 44: 1.68 -3.02 0.94; Zn 68: -3.54 -0.07 -0.78; In 1: -1.61 -2.94 1.49; Ga 50: 2.37 0.21 -2.84; O 75: -1.98 -1.28 3.01; O 135: 2.96 -1.87 1.56; O 95: 0.36 -3.22 2.17", "nuclei": [{"nucleus": "²H of atom 174", "is": "a hydroxyl's H", "neighbours_(and_how_many_O_each_metal_has)": "nearest O at 0.985 and 1.85 Å; its O has Zn at 2.03 Å (3 O), In at 2.23 Å (6 O)", "C_Q_MHz": {"r²SCAN": 0.24, "LAK": 0.239, "HSE06": 0.241}, "η": {"r²SCAN": 0.08, "LAK": 0.08, "HSE06": 0.08}}, {"nucleus": "¹⁷O of atom 98", "is": "a hydroxyl's O", "neighbours_(and_how_many_O_each_metal_has)": "Zn at 2.03 Å (3 O), In at 2.23 Å (6 O); H at 0.985 Å", "from_the_defect_Å": 0.98, "in_the_perfect_film": "Ga at 1.85 Å (4 O), Zn at 1.90 Å (4 O), In at 2.17 Å (6 O)", "moved_from_there_Å": 0.33, "in_the_perfect_film_in_r²SCAN": {"C_Q_MHz": 5.57, "η": 0.44}, "C_Q_MHz": {"r²SCAN": 5.24, "LAK": 5.21, "HSE06": 5.35}, "η": {"r²SCAN": 0.8, "LAK": 0.92, "HSE06": 0.78}}, {"nucleus": "⁶⁷Zn of atom 64", "is": "the most changed metal within 4 Å", "neighbours": "O at 1.87, 1.91 and 2.03 Å; nearest metal Zn at 3.13 Å", "from_the_defect_Å": 2.4, "in_the_perfect_film": "O at 1.90, 1.91, 2.11 and 2.12 Å; nearest metal Ga at 2.83 Å", "moved_from_there_Å": 1.54, "in_the_perfect_film_in_r²SCAN": {"C_Q_MHz": 26.4, "η": 0.78}, "C_Q_MHz": {"r²SCAN": 46.9, "LAK": 47.7, "HSE06": 47.4}, "η": {"r²SCAN": 0.66, "LAK": 0.65, "HSE06": 0.71}}], "other_atoms_within_4_Å": {"columns": "the atom (and its neighbours), its distance from the defect in Å, C_Q in MHz in the perfect film in r²SCAN, the same here in r²SCAN, LAK and HSE06, and η here in r²SCAN", "rows": ["O 96 (InGaZn, was InGaZn2) 1.85 2.49 4.03 3.82 4.12 0.14", "In 27 (6 O) 2.57 153 120 119 127 0.39", "Zn 71 (5 O, was 4 O) 2.76 21.5 18.5 18.9 19.3 0.98", "O 126 (InGaZn) 2.93 5.93 5.12 4.77 5.35 0.78", "O 79 (InGa2, was InGa3) 3.15 3.89 4.02 3.85 4.17 0.45", "Ga 41 (4 O) 3.16 16.2 14.9 14.9 15.5 0.42", "O 81 (Ga3Zn) 3.20 4.29 4.27 4.06 4.43 0.21", "O 143 (Ga2Zn, was Ga2Zn2) 3.31 -2.67 -4.75 -4.51 -4.94 0.81", "O 119 (InZn2) 3.36 3.59 3.35 3.02 3.62 0.77", "O 78 (InGa2Zn) 3.40 2.75 2.42 2.33 2.46 0.30", "Ga 51 (5 O) 3.42 23.7 20.6 20.8 21.3 0.71", "O 117 (In3Zn) 3.44 3.41 3.31 3.14 3.45 0.50", "O 149 (In3Ga) 3.44 -2.31 -2.41 -2.36 -2.46 0.48", "O 97 (InGa2) 3.48 6.46 6.18 5.83 6.36 0.40", "Ga 42 (4 O) 3.51 22.4 22.9 23.0 23.4 0.65", "In 33 (6 O) 3.52 217 176 176 182 0.65", "Ga 44 (4 O) 3.58 11.3 21.9 22.2 22.7 0.31", "Zn 68 (4 O, was 5 O) 3.63 12.6 -16.1 -16.4 -16.6 0.91", "In 1 (5 O) 3.67 87 153 152 163 0.10", "Ga 50 (4 O) 3.71 22.5 23.4 23.3 24.1 0.81", "O 75 (In3Zn, was In3) 3.82 4.79 -3.46 -3.36 -3.55 0.11", "O 135 (InGa2) 3.83 -4.05 4.19 3.99 4.33 0.94", "O 95 (InGa2) 3.90 5.35 4.73 4.42 4.96 0.59"]}, "run_times": ["r²SCAN ground state, with core levels and field gradients, in VASP, 2 runs (174 to 175 atoms): 548 to 601 s each on 16 vCPUs (AMD EPYC).", "LAK ground state, with core levels and field gradients, in VASP (175 atoms): 1,039 s on 16 vCPUs (AMD EPYC).", "HSE06 ground state, with core levels and field gradients, in VASP (175 atoms): 4,412 s on 16 vCPUs (AMD EPYC)."]}